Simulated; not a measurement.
{"formula": "NiPd2Zn5", "space_group": "I4/mmm", "property": "Bader charges", "method": {"name": "r²SCAN, with Bader's analysis of the density", "program": "our DFT code", "known_error": "In our tests on over 100 crystals, our DFT code's and VASP's mean charges of an element differed by 0.01 e in the median, and by about 0.3 e at most, in perchlorates, where our DFT code's match a calculation with all the electrons."}, "notes": ["Sites are numbered by element in the order of the structure's list, and are given only where an element's atoms differ by 0.05 e or more.", "A Bader charge is not an oxidation state: in a salt it's usually smaller, and in an alloy it also counts how the atoms share the space.", "Our own script averages the atoms' charges, and gives any maximum of the density on a bond between two like atoms of a non-metal or metalloid to those atoms.", "Electrons between the atoms, as in an electride, count as an atom's unless the density has a maximum there."], "caution": "The crystal's structure or ground state is in some doubt; see the notes after the results.", "values": {"mean_charges_e": {"Ni": -0.28, "Pd": -0.52, "Zn": 0.27}, "charges_of_unlike_sites_e": {"Zn1": 0.11, "Zn2": 0.3}, "mean_basin_volumes_Å3": {"Ni": 13.2, "Pd": 16.7, "Zn": 12.0}}, "structure": {"cell": {"a": 4.276, "c": 11.651}, "sites": [["Ni", "2a", 0, 0, 0], ["Pd", "4e", 0, 0, 0.2495], ["Zn", "2b", 0, 0, 0.5], ["Zn", "8g", 0, 0.5, 0.12]], "relaxed_in": "r²SCAN", "starting_structure": "a calculated one from the Alexandria database"}, "ground_state": {"method": "r²SCAN", "program": "our DFT code", "energy_above_hull_meV_per_atom": 62, "magnetic_order": "none"}, "notes_on_the_results": {"notes": ["The remaining notes are on the crystal's structure and ground state.", "The crystal's relaxation moved far from the starting structure."]}, "run_times": {"this_property": ["Our DFT code, r²SCAN single point with Bader charges (8 atoms, 864 k-points): 60 s on 4 vCPUs (Intel Xeon)."]}}